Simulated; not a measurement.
{"formula": "ZnInCrSe4", "space_group": "Imma", "property": "lattice thermal conductivity", "of": {"temperature_K": 300}, "method": {"name": "the phonons' Boltzmann equation with three-phonon, four-phonon and isotope scattering but none by spins, and wave-like tunnelling between branches, on forces from r²SCAN", "program": "The DFT code, phono3py 4.13 and FourPhonon 1.3, with our own scripts for the force constants", "known_error": "In our test of r²SCAN near 300 K on 44 crystals that are bonded in three dimensions, it lay typically 13% above single crystals' measured values and 50% above polycrystals', and one in ten was off by a factor of 2. None of those was a metal or a magnet, or held hydrogen."}, "notes": ["The crystal is taken as perfectly ordered, and any mixing of its elements on one kind of site, as in a solid solution, would usually lower the conductivity, and greatly if their masses differ widely.", "The conductivity is a mean over directions, for the perfect lattice as it is at 0 K, whether or not that survives to this temperature.", "The force constants were fitted to the forces in 50 randomly displaced supercells, with Born charges found by perturbation theory with PBEsol+U, on the crystal as relaxed in that, with a U of 2.8 eV on Cr.", "The forces are those of the antiferromagnetic state that was calculated, at 0 K. Heat that the spins carry is left out, and so is their scattering of phonons. That scattering would lower the lattice's part, above all where the spins are disordered. In our test at 300 K, MnF₂, MnO and MnTe, and NiO and Fe₂O₃ with a U, came out at 0.7 to 1.4 times their measured conductivities, but Cr₂O₃ at 3.4 times.", "The strongest bonds set the cubic forces' share, which says little of a loosely held atom.", "The carriers' medians are weighted by the heat that each mode carries, and that of the free path needn't be the product of the other two. These medians follow whichever modes still carry the heat, so more scattering can raise them.", "Branches are counted from the lowest at each wavevector.", "The phonons' mesh has 490 wavevectors, and a listed mode's share of the heat is that of all its equivalent wavevectors together. The modes nearest Γ also stand for the longer waves that the mesh misses, so their shares, and those of the lowest frequencies, depend on the mesh.", "Tunnelling between branches is in the conductivity, and is left out of the shares of the heat and of the medians.", "An element's sites are numbered in the order in which the structure lists them.", "The heat capacity and the diffusivity too are the vibrations' alone.", "Wavevectors q are in the reciprocal axes of the conventional cell.", "The remaining notes are on the crystal's structure and ground state.", "r²SCAN can choose the wrong magnetic order, or give one to a crystal that really has none."], "caution": "The crystal's structure or ground state is in some doubt; see the notes after the results.", "structure": {"cell": {"a": 7.636, "b": 7.681, "c": 10.932}, "sites": [["Zn", "4e", 0, 0.25, 0.6231], ["In", "4a", 0, 0, 0], ["Cr", "4c", 0.25, 0.25, 0.25], ["Se", "8h", 0, 0.0223, 0.2505], ["Se", "8i", 0.2474, 0.25, 0.0161]], "relaxed_in": "r²SCAN", "starting_structure": "a calculated one from the Alexandria database"}, "values": {"conductivity_W_per_m_K": 4.6, "conductivity_by_axis_W_per_m_K": {"a": 5.0, "b": 4.3, "c": 4.6}, "isotopically_pure_conductivity_W_per_m_K": 4.7, "conductivity_in_100_nm_grains_W_per_m_K": 2.4, "conductivity_by_axis_within_one_100_nm_grain_W_per_m_K": {"a": 2.6, "b": 2.3, "c": 2.2}, "frequency_below_which_heat_is_carried_in_100_nm_grains_cm-1": {"50%": 46, "90%": 142}, "percent_of_heat_by_the_lowest_three_branches_in_100_nm_grains": 59, "lattice_thermal_diffusivity_mm2_per_s": 2.7, "isochoric_heat_capacity_MJ_per_m3_K": 1.72, "heat_carriers": {"median_free_path_nm": 100, "median_speed_km_per_s": 2.3, "median_lifetime_ps": 38, "percent_of_heat_capacity_that_carries_half_the_heat": 0.46}, "frequency_below_which_heat_is_carried_cm-1": {"50%": 35, "90%": 104}, "percent_of_heat_by_frequency_cm-1": {"0 to 20": 20, "20 to 40": 43, "40 to 60": 17, "60 to 80": 6, "80 to 100": 4, "100 to 120": 3, "120 to 140": 2, "140 to 160": 2, "over 160": 3}, "percent_of_heat_by_branch": {"1": 22, "2": 35, "3": 20, "4": 2, "5": 4, "6": 1, "7 to 42": 15}, "modes_that_carry_the_most_heat": [{"branch": 3, "at": "q = (1/7, 0, 0)", "equivalent_wavevectors": 2, "frequency_cm-1": 28, "speed_km_per_s": 4.4, "lifetime_ps": 100, "percent_of_heat": 4.4}, {"branch": 2, "at": "q = (0, 0, 1/5)", "equivalent_wavevectors": 2, "frequency_cm-1": 16, "speed_km_per_s": 2.6, "lifetime_ps": 260, "percent_of_heat": 3.7}, {"branch": 2, "at": "q = (1/7, 1/7, 0)", "equivalent_wavevectors": 4, "frequency_cm-1": 23, "speed_km_per_s": 2.5, "lifetime_ps": 150, "percent_of_heat": 3.4}, {"branch": 2, "at": "q = (1/7, 1/7, 1/5)", "equivalent_wavevectors": 8, "frequency_cm-1": 28, "speed_km_per_s": 2.5, "lifetime_ps": 82, "percent_of_heat": 3.4}, {"branch": 3, "at": "q = (1/7, 0, 1/5)", "equivalent_wavevectors": 4, "frequency_cm-1": 40, "speed_km_per_s": 4.4, "lifetime_ps": 45, "percent_of_heat": 3.3}, {"branch": 2, "at": "q = (0, 1/7, 0)", "equivalent_wavevectors": 2, "frequency_cm-1": 16, "speed_km_per_s": 2.6, "lifetime_ps": 210, "percent_of_heat": 3.1}, {"branch": 1, "at": "q = (0, 0, 1/5)", "equivalent_wavevectors": 2, "frequency_cm-1": 16, "speed_km_per_s": 2.5, "lifetime_ps": 210, "percent_of_heat": 2.8}, {"branch": 3, "at": "q = (0, 1/7, 0)", "equivalent_wavevectors": 2, "frequency_cm-1": 28, "speed_km_per_s": 4.4, "lifetime_ps": 62, "percent_of_heat": 2.6}], "heat_capacity_weighted_anharmonic_linewidth_percent_of_frequency": 1.7, "cubic_forces_at_classical_thermal_displacements_percent_of_harmonic": 18, "four_phonon_percent_of_heat_carrying_phonons_scattering": 7, "tunnelling_percent_of_conductivity": 4}, "ground_state": {"method": "r²SCAN", "program": "dft", "energy_above_hull_meV_per_atom": 43, "magnetic_order": "antiferromagnetic"}, "notes_on_the_results": {"notes": ["The conductivity would be 7% higher without four-phonon scattering, and unchanged in the relaxation-time approximation.", "Our own correction for the longest sound waves, which phono3py's mesh samples poorly, gives 18% of the conductivity.", "The grains' walls are taken to scatter every phonon. The conductivity in grains includes 0.19 W/(m K) of tunnelling, which was calculated again with the walls' scattering added to the modes' widths. The values by axis within one grain include tunnelling.", "Tunnelling isn't calculated again for the mean values without four-phonon scattering and with one isotope of each element, but is held at 0.18 W/(m K).", "By the fitted force constants, the lowest optical mode at Γ is 51 cm⁻¹, with 66% of its kinetic energy on In and 33% on Se (30% on Se2); and the lowest mode of the waves that double the cell, at q = (1/2, 0, 1/2), is 38 cm⁻¹, moving the atoms mostly along b, with 52% of its kinetic energy on In and 42% on Se (36% on Se2). Under 40 cm⁻¹ the fit can be off by tens of cm⁻¹, and can hide a weak instability. A mode can be low because its atoms are heavy, so these shares needn't show which atom is held most loosely.", "A separate calculation of its harmonic spectrum, by frozen waves, found no imaginary mode at its own wavevectors.", "The remaining notes are on the crystal's structure and ground state.", "Without a U, the gap in r²SCAN of a compound with moments on an open d shell can be several times too narrow."]}, "run_times": {"this_property": ["Drawing of randomly displaced supercells: 2 s on 4 vCPUs (AMD EPYC).", "r²SCAN single point, 54 runs (spin-polarised): from 51 s (84 atoms, 4 k-points) to 3.9 min (140 atoms, 2×2×2 k-mesh) on 16 vCPUs, summing to 99 min.", "PBEsol+U single point (28 atoms, 3×3×3 k-mesh, spin-polarised): 21 s on 4 vCPUs (Intel Xeon).", "PBEsol+U single point, 2 runs (28 atoms, spin-polarised): 21 s (64 k-points) and 21 s (72 k-points) on 16 vCPUs (AMD EPYC).", "PBEsol+U relaxation (28 atoms, 36 k-points, spin-polarised, 5 steps): 24 s on 16 vCPUs (AMD EPYC).", "PBEsol+U single point with band energies, 3 runs (28 atoms, 72 k-points, spin-polarised): from 39 s (bands at 27 k-points) to 48 s (bands at 74 k-points) on 16 vCPUs, summing to 2.2 min.", "PBEsol+U DFPT permittivity and Born charges with their ground state (28 atoms, 72 k-points, further k-points of its own for the field's response, spin-polarised): 6.7 min on 16 vCPUs (AMD EPYC).", "phono3py and FourPhonon, phonon Boltzmann transport with three-phonon scattering and randomly sampled four-phonon processes, after a fit of force constants to given forces (14 atoms, 490 three-phonon q-points): 4.0 min on 16 vCPUs (AMD EPYC).", "Together these used 30 vCPU-hours."]}}